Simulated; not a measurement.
{"material": "4 layers of WSe₂, stacked as AbA CaC AcA CaC", "series": ["4 layers of WSe₂: the stacking changes"], "method": "Plane-wave PAW DFT in VASP, with static nuclei and a dipole correction, for a free-standing stack. It's relaxed in r²SCAN+rVV10 at 380 eV and 12×12 k-points, and again in each of rev-vdW-DF2, optB86b-vdW and LDA, on that method's own lattice. The lattice is the lone layer's. HSE06-D3(BJ) gives single points on the r²SCAN+rVV10 structures, at 350 eV and 6×6 k-points. Levels are generalised Kohn–Sham ones, on the mesh and the lines of symmetry, or for HSE06 on its mesh and at the main method's edges and valleys. Spin–orbit coupling is left out unless it's named, and starts with spin were tried in r²SCAN+rVV10. Each layer's type of structure is assumed, and it may never have been made in that form. The stacking is chosen, and keeps its threefold symmetry. It needn't be the lowest. The FFT grids are set by hand, so that compared runs share them, and VASP warns wherever one is under its accurate size.", "definitions": "A stacking's letters are its planes' sites from the bottom, with capitals for the anions and a space between layers. Two layers are parallel if the sites run the same way from the first plane of each to its second. The binding energy is against the layers alone on the same lattice, per area of one interface, and a spacing is between the facing planes of atoms. The potential's step is the electrostatic potential in the vacuum above less that below, and so is positive where the dipole points up. An electron's vacuum level is that much higher below than above. The polarisation is the dipole per area, which is ε₀ times the step. The moved electrons are those that cross the middle of a gap as the layers are put together.", "known_errors": ["Against measurements, r²SCAN+rVV10's mean absolute error, as a share of their mean, is 16% for the steps of BN's and four dichalcogenides' parallel stacks of 2 to 6 layers (chiefly Wang et al., arXiv:2108.07659, and Cao et al., arXiv:2407.20303; 14 values, mostly too low; 18% in changes between like cases, with 13 of 16 the right way; mark met); 0.3% for hexagonal layers' lattice constants, against their bulk crystals' (11 values, mostly too high; 2.2% in changes between like cases, with 53 of 53 the right way; mark met); 1.6% for the distances between layers' middles, against their bulk crystals' (13 values, mostly too high; 3.4% in changes between like cases, with 67 of 67 the right way; mark met). The marks are our own, and were set beforehand.", "r²SCAN+rVV10's steps are 10% off measured ones in bilayers and 20% in thicker stacks, for BN and dichalcogenides. It puts MoS₂'s above those of WS₂, MoSe₂ and WSe₂, where the one study of all four puts it lowest.", "The LDA has no long-range dispersion. Its binding energies in an early sample of bilayers differ from r²SCAN+rVV10's by 34% (144 cases, mostly below, and 50% at worst).", "Band edges and gaps weren't checked against measurements. These methods' gaps, HSE06's included, are usually under a free layer's quasiparticle gap."], "layers": [{"layer": "WSe₂", "structure": "trigonal prismatic (H)", "r²SCAN+rVV10": {"own_lattice_constant_A": 3.303, "strain_percent": 0.0, "size_of_its_own_step_V": 0.0}}], "each_layer_against_the_one_below": ["parallel", "antiparallel", "antiparallel"], "lattice_constant_A": {"r²SCAN+rVV10": 3.303, "rev-vdW-DF2": 3.299, "optB86b-vdW": 3.297, "LDA": 3.252}, "binding_energy_meV_per_A2": {"r²SCAN+rVV10": 22.25, "LDA": 13.1}, "spacings_from_the_bottom_A": {"r²SCAN+rVV10": [3.273, 3.256, 3.26], "rev-vdW-DF2": [3.185, 3.177, 3.176], "optB86b-vdW": [3.2, 3.19, 3.189], "LDA": [3.085, 3.074, 3.067]}, "potential's_step_mV": {"r²SCAN+rVV10": 48.8, "rev-vdW-DF2": 53.3, "optB86b-vdW": 50.5, "LDA": 66.1, "HSE06-D3(BJ)": 45.9}, "methods_agree_on_its_sign": "yes", "polarisation_pC_per_m": {"r²SCAN+rVV10": 0.432, "rev-vdW-DF2": 0.472, "optB86b-vdW": 0.447, "LDA": 0.585, "HSE06-D3(BJ)": 0.406}, "rise_of_the_mean_potential_at_the_atoms_from_each_layer_to_the_next_mV": {"r²SCAN+rVV10": [54.5, 0.4, -7.2], "rev-vdW-DF2": [61.2, 0.6, -9.7], "rev-vdW-DF2 with spin–orbit coupling": [60.2, 0.5, -9.3], "optB86b-vdW": [57.5, 0.6, -8.8], "LDA": [76.5, 1.1, -13.2], "HSE06": [52.1, 0.4, -7.5]}, "electrons_moved_up_across_each_gap_1e12_per_cm2": {"r²SCAN+rVV10": [-1.52, 0.01, 0.09]}, "gap_eV": {"r²SCAN+rVV10": 1.26, "rev-vdW-DF2": 1.072, "rev-vdW-DF2 with spin–orbit coupling": 0.963, "optB86b-vdW": 1.099, "LDA": 0.988, "HSE06": 1.653}, "valence_and_conduction_edges_against_the_vacuum_above_eV": {"r²SCAN+rVV10": [-5.079, -3.819], "rev-vdW-DF2": [-5.101, -4.029], "rev-vdW-DF2 with spin–orbit coupling": [-5.032, -4.069], "optB86b-vdW": [-5.065, -3.967], "LDA": [-5.078, -4.089], "HSE06": [-5.255, -3.601]}, "their_places": {"r²SCAN+rVV10": ["Γ, with 13%, 42%, 37% and 9% on the layers from the bottom", "0.53 of the way from Γ to K, with 8%, 33%, 41% and 18% on the layers from the bottom"], "rev-vdW-DF2 with spin–orbit coupling": ["K, with 99%, 1%, 0% and 0% on the layers from the bottom", "0.56 of the way from Γ to K, with 16%, 46%, 23% and 15% on the layers from the bottom"], "HSE06": ["Γ, with 13%, 41%, 37% and 9% on the layers from the bottom", "0.53 of the way from Γ to K, with 8%, 33%, 41% and 18% on the layers from the bottom"]}, "r²SCAN+rVV10_structure": {"cell_A": [[2.8606, -1.6516, 0.0], [2.8606, 1.6516, 0.0], [0.0, 0.0, 37.0]], "fractional_positions": {"Se": "0.0000 0.0000 0.1874; 0.0000 0.0000 0.2775; 0.6667 0.6667 0.3659; 0.6667 0.6667 0.4561; 0.0000 0.0000 0.5441; 0.0000 0.0000 0.6342; 0.6667 0.6667 0.7223; 0.6667 0.6667 0.8125", "W": "0.3333 0.3333 0.2324; 0.0000 0.0000 0.4110; 0.6667 0.6667 0.5892; 0.0000 0.0000 0.7674"}}, "run_times": ["r²SCAN+rVV10 relaxation in VASP, 3 runs (3 atoms): 64 to 145 s each on 8 vCPUs (AMD EPYC).", "r²SCAN+rVV10 relaxation in VASP (12 atoms): 1,228 s on 16 vCPUs (Intel Xeon).", "r²SCAN+rVV10 single point and bands in VASP (12 atoms): 234 s on 32 vCPUs (AMD EPYC).", "rev-vdW-DF2 relaxation in VASP, 3 runs (3 to 12 atoms): 63 to 316 s each on 8 vCPUs (AMD EPYC).", "rev-vdW-DF2 single point and bands in VASP (12 atoms): 162 s on 16 vCPUs (Intel Xeon).", "rev-vdW-DF2 single point and bands with spin–orbit coupling in VASP (12 atoms): 757 s on 32 vCPUs (AMD EPYC).", "optB86b-vdW relaxation in VASP, 3 runs (3 to 12 atoms): 81 to 261 s each on 8 vCPUs (AMD EPYC, Intel Xeon).", "optB86b-vdW single point and bands in VASP (12 atoms): 140 s on 16 vCPUs (Intel Xeon).", "LDA relaxation in VASP, 3 runs (3 to 12 atoms): 29 to 332 s each on 8 vCPUs (AMD EPYC).", "LDA single point and bands in VASP (12 atoms): 96 s on 16 vCPUs (Intel Xeon).", "r²SCAN+rVV10 single points with spin in VASP (12 atoms): 2,596 s on 16 vCPUs (Intel Xeon).", "r²SCAN+rVV10 single points of the layers, together and alone, in VASP (12 atoms): 1,208 s on 16 vCPUs (Intel Xeon).", "HSE06-D3(BJ) single point in VASP (12 atoms): 1,289 s on 32 vCPUs (AMD EPYC)."]}